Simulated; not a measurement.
{"formula": "Sc5Hf5Sn6", "space_group": "Amm2", "property": "Mössbauer parameters", "of": {"nucleus": "119Sn"}, "method": {"name": "r²SCAN", "program": "dft", "known_error": "In our tests its isomer shifts missed 27 measured ones by 0.12 mm/s on average, and its splittings were typically a quarter off, and too large for tin(II)."}, "notes": ["The parameters are for atoms at rest. Velocities are for the γ ray of 23.87 keV. The splitting has the sign of eQVzz, for the excited level's tabulated quadrupole moment Q of −132 mb (Stone, IAEA, INDC(NDS)-0833, 2021). A site's number counts its element's sites in the structure's order.", "The hyperfine field rests on the calculated magnetic order, leaves out its orbital and dipolar parts, and isn't given as a value. At Sb in Pd₂MnSb it was 15% too large (Phys. Rev. C 13, OSTI 7362589).", "The isomer shift is against CaSnO₃ or SnO₂, from the density at the nucleus by a straight line that is fitted to the measured shifts of 27 sites. How well it ranks similar crystals hasn't been tested.", "Spin–orbit coupling is left out, which can move the gradients at and beside Hf and Sn. In our tests it moved some heavy elements' by next to nothing, and Bi's in Bi₂Se₃ by over half.", "The gradients are those of the magnetic state, whose order, uneven filling of the orbitals or slight distortion can give a site a gradient or an asymmetry that the structure's symmetry forbids."], "caution": "The crystal's structure or ground state is in some doubt; see the notes after the results.", "structure": {"cell": {"a": 5.821, "b": 14.499, "c": 8.414}, "sites": [["Sc", "2a", 0, 0, 0], ["Sc", "8f", 0.2508, 0.1673, 0.2611], ["Hf", "2b", 0.5, 0, 0.5237], ["Hf", "4d", 0, 0.1191, 0.6388], ["Hf", "4e", 0.5, 0.1193, 0.8765], ["Sn", "2a", 0, 0, 0.3659], ["Sn", "2b", 0.5, 0, 0.1514], ["Sn", "4d", 0, 0.1955, 0.9569], ["Sn", "4e", 0.5, 0.1969, 0.5627]], "relaxed_in": "r²SCAN", "starting_structure": "a calculated one from the Alexandria database"}, "values": {"sites": {"Sn1": {"isomer_shift_mm_per_s": 1.72, "quadrupole_splitting_mm_per_s": -1.16, "Vzz_1e21_V_per_m2": 13.7, "asymmetry": 0.37, "Vzz_axis": "along a", "contact_hyperfine_field_T": null}, "Sn2": {"isomer_shift_mm_per_s": 1.71, "quadrupole_splitting_mm_per_s": -1.01, "Vzz_1e21_V_per_m2": 11.5, "asymmetry": 0.56, "Vzz_axis": "along a", "contact_hyperfine_field_T": null}, "Sn3": {"isomer_shift_mm_per_s": 1.7, "quadrupole_splitting_mm_per_s": -0.97, "Vzz_1e21_V_per_m2": 11.2, "asymmetry": 0.53, "Vzz_axis": "along a", "contact_hyperfine_field_T": null}, "Sn4": {"isomer_shift_mm_per_s": 1.69, "quadrupole_splitting_mm_per_s": -1.11, "Vzz_1e21_V_per_m2": 13.0, "asymmetry": 0.46, "Vzz_axis": "along a", "contact_hyperfine_field_T": null}}, "mean_isomer_shift_mm_per_s": 1.7}, "ground_state": {"method": "r²SCAN", "program": "dft", "energy_above_hull_meV_per_atom": 29, "magnetic_order": "antiferromagnetic", "kind_of_order_is_decided_in_this_method": false}, "notes_on_the_results": {"notes": ["At Sn1 the calculation gives a contact hyperfine field of zero.", "At Sn2 the calculation gives a contact hyperfine field of zero.", "At Sn3 the calculation gives a contact hyperfine field of size 0.3 T.", "At Sn4 the calculation gives a contact hyperfine field of zero.", "By Löwdin's projections, Sn1's valence shell holds 1.34 s and 3.29 p electrons, of which the p orbital along the axis of Vzz holds 1.00 electrons, and the two across it 1.14 each on average; Sn2's valence shell holds 1.35 s and 3.32 p electrons, of which the p orbital along the axis of Vzz holds 1.03 electrons, and the two across it 1.14 each on average; Sn4's valence shell holds 1.32 s and 3.27 p electrons, of which the p orbital along the axis of Vzz holds 1.00 electrons, and the two across it 1.13 each on average. These counts move charge from anions to cations, so they compare only between sites with like neighbours, and to about 0.03 electron. In our tests an imbalance of under 0.2 electron followed the gradient poorly. In a few test crystals an s electron was worth about +3.6 mm/s of shift, and a p electron −0.4.", "The remaining notes are on the crystal's structure and ground state.", "The magnetic order is undecided, since the lowest states are too close to rank with confidence. DFT often gives a metal weak moments that the real one lacks, so this one's may not be real."]}, "run_times": {"this_property": ["r²SCAN single point with electric field gradients, 2 runs (16 atoms, spin-polarised): 6.5 min (240 k-points) and 8.3 min (576 k-points) on 16 vCPUs (Intel Xeon).", "r²SCAN single point (16 atoms, 240 k-points, spin-polarised): 6.0 min on 16 vCPUs (Intel Xeon).", "Together these used 5.6 vCPU-hours."]}}